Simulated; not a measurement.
{"formula": "Ti2Pd2Ag2InAl", "space_group": "P-4m2", "property": "electric field gradients and quadrupole couplings", "method": {"name": "r²SCAN", "program": "our DFT code", "known_error": "In our tests on 74 crystals, none a known magnet or with a U, 83 quadrupole couplings lay typically 10% from the measured ones, but small ones can be far off, and in four salts with nearly degenerate d orbitals Fe's Mössbauer splittings were mostly 1.6 to 3 times too large."}, "notes": ["The gradients are for atoms at rest. Vzz is the tensor's principal value of largest size. A coupling is the size of eQVzz/h, for the isotope's tabulated quadrupole moment Q (Stone, IAEA, INDC(NDS)-0833, 2021). A site's number counts its element's sites in the structure's order.", "Spin–orbit coupling is left out, which can move the gradients at and beside In. In our tests it moved some heavy elements' by next to nothing, and Bi's in Bi₂Se₃ by over half.", "The gradient at Pd is what is left of large parts that cancel. In our repeats of gradients over 0.3 × 10²¹ V/m² that passed our other checks, our DFT code's and VASP's sizes differed by over a quarter at 3 of 36 sites of Pd and 12 of 55 of Pt."], "caution": "Some of these results are doubtful; see the notes after them.", "values": {"sites": {"Ti1": {"Vzz_1e21_V_per_m2": 0.2, "asymmetry": 0.27, "isotope": "49Ti", "quadrupole_coupling_size_MHz": 1.2, "highest_NQR_line_MHz": 0.255}, "Ti2": {"Vzz_1e21_V_per_m2": 2.18, "asymmetry": 0.02, "isotope": "49Ti", "quadrupole_coupling_size_MHz": 13.0, "highest_NQR_line_MHz": 2.79}, "Pd": {"Vzz_1e21_V_per_m2": 3.39, "asymmetry": 0.58, "isotope": "105Pd", "quadrupole_coupling_size_MHz": 54.1, "highest_NQR_line_MHz": 15.4}, "Ag": {"Vzz_1e21_V_per_m2": -1.22, "asymmetry": 0.05}, "In": {"Vzz_1e21_V_per_m2": 3.52, "asymmetry": 0.02, "isotope": "115In", "quadrupole_coupling_size_MHz": 65.7, "highest_NQR_line_MHz": 10.9}, "Al": {"Vzz_1e21_V_per_m2": 0.73, "asymmetry": 0.1, "Vzz_axis": "along c", "isotope": "27Al", "quadrupole_coupling_size_MHz": 2.59, "highest_NQR_line_MHz": 0.775}}}, "structure": {"cell": {"a": 4.417, "c": 6.718}, "sites": [["Ti", "1a", 0, 0, 0], ["Ti", "1c", 0.5, 0.5, 0.5], ["Pd", "2g", 0, 0.5, 0.2743], ["Ag", "2g", 0, 0.5, 0.7375], ["In", "1b", 0.5, 0.5, 0], ["Al", "1d", 0, 0, 0.5]], "relaxed_in": "r²SCAN", "starting_structure": "a calculated one from the Open Quantum Materials Database"}, "ground_state": {"method": "r²SCAN", "program": "our DFT code", "energy_above_hull_meV_per_atom": 65, "magnetic_order": "antiferromagnetic", "kind_of_order_is_decided_in_this_method": false}, "notes_on_the_results": {"notes": ["By Löwdin's projections, Al's p orbital along the axis of Vzz holds 0.91 electrons, and the two across it 0.94 each on average. These counts move charge from anions to cations, so they compare only between sites with like neighbours, and to about 0.03 electron. In our tests an imbalance of under 0.2 electron followed the gradient poorly.", "At Ti1, Ti2, Pd, Ag and In, a coarser mesh of k-points may change the gradient by up to a quarter, or by 0.04 × 10²¹ V/m² where it is small.", "The gradients are those of the magnetic state, whose order, uneven filling of the orbitals or slight distortion can give a site a gradient or an asymmetry that the structure's symmetry forbids. Where it makes a site's atoms differ, the largest is given. Vzz runs from −1.22 to −1.16 at Ag. An NQR line leaves out the hyperfine field of that order, which would split it.", "The remaining notes are on the crystal's structure and ground state.", "The magnetic order is undecided, since the lowest states are too close to rank with confidence. DFT often gives a metal weak moments that the real one lacks, so this one's may not be real."]}, "run_times": {"this_property": ["Our DFT code, r²SCAN single point with electric field gradients, 2 runs (16 atoms, spin-polarised): 69 s (320 k-points) and 2.5 min (700 k-points) on 16 vCPUs (AMD EPYC).", "Our DFT code, r²SCAN single point (16 atoms, 320 k-points, spin-polarised): 86 s on 16 vCPUs (AMD EPYC).", "Together these used 82 vCPU-minutes."]}}